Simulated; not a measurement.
{"formula": "BaAg5Sn7", "space_group": "Imm2", "property": "plasma frequency and Fermi velocity", "method": {"name": "r²SCAN", "program": "The DFT code and BoltzTraP2 26.3.1", "known_error": "In our tests on 28 metals, its plasma frequencies missed the measured ones by 13% in the median and were mostly too high, most of all in the magnets Fe and FeSn, at 1.7 and 2.6 times the measured."}, "notes": ["BoltzTraP2 interpolated the bands from 2178 irreducible k-points. The sums over the Fermi surface are at 300 K, without spin–orbit coupling. The plasma frequency is Drude's, unscreened. All electrons are taken to have one mean free path λ, which isn't calculated. Correlations that make electrons heavier are left out.", "The remaining notes are on the crystal's structure and ground state.", "r²SCAN puts grey tin, the reference for Sn, about 0.1 eV per atom too far below white tin, the metal (against the real difference in Mehl et al., arXiv:2010.07168). So a metal's formation energy can be about 0.1 eV too high for each Sn atom, as our fit to measured intermetallics also finds, with a wide scatter. That changes its energy above the hull only where elemental Sn is a competing phase."], "values": {"plasma_frequency_eV": 3.99, "rms_fermi_velocity_1e5_m_per_s": 6.64, "resistivity_times_mean_free_path_1e-16_ohm_m2": 22.0, "lowest_plasma_frequency_eV": 3.9, "highest_plasma_frequency_eV": 4.05, "resistivity_times_mean_free_path_along_best_axis_1e-16_ohm_m2": 21.1, "resistivity_times_mean_free_path_along_worst_axis_1e-16_ohm_m2": 23.4}, "structure": {"cell": {"a": 5.928, "b": 10.83, "c": 9.844}, "sites": [["Ba", "2a", 0, 0, 0], ["Ag", "2b", 0, 0.5, 0.2621], ["Ag", "8e", 0.2469, 0.2352, 0.7418], ["Sn", "2a", 0, 0, 0.3518], ["Sn", "2a", 0, 0, 0.6491], ["Sn", "2b", 0, 0.5, 0.7299], ["Sn", "4d", 0, 0.3037, 0.4884], ["Sn", "4d", 0, 0.3407, -0.0043]], "relaxed_in": "r²SCAN", "starting_structure": "a calculated one from the Alexandria database"}, "ground_state": {"method": "r²SCAN", "program": "dft", "energy_above_hull_meV_per_atom": 127, "magnetic_order": "none"}, "notes_on_the_results": {"notes": ["The plasma frequency is 4.05 eV along b, 4.04 along a and 3.90 along c, with a root mean square of 3.99. On their own k-mesh, these sums have 0.34 states per eV and atom at the Fermi level.", "The resistivity times λ is 21.1 × 10⁻¹⁶ Ω m² along a, 21.5 along b and 23.4 along c, with a harmonic mean of 22.0."]}, "run_times": {"this_property": ["r²SCAN single point with band energies, 11 runs (13 atoms, 160 k-points): from 25 s (bands at 51 k-points) to 2.5 min (bands at 726 k-points) on 16 vCPUs (Intel Xeon), summing to 19 min.", "BoltzTraP2, band interpolation and Boltzmann transport, 5 runs (13 atoms, 7 bands): from 4 s (51 irreducible k-points) to 26 s (2,178 irreducible k-points) on 4 vCPUs (Intel Xeon), summing to 51 s.", "Together these used 5.1 vCPU-hours."]}}